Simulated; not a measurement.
{"formula": "K2Am3O6", "space_group": "C2/m", "property": "band gap", "method": {"name": "HSE06, without phonons or spin–orbit coupling", "program": "our DFT code", "known_error": "We have no test on such magnets, and in our tests on four magnetic dioxides of actinides HSE06 missed the measured gap by 0.3 eV on average."}, "notes": ["The least direct gap is taken within one spin.", "With americium this gap may depend on the code: in our one test, of its diiodide, VASP's was 0.4 eV narrower than our DFT code's.", "HSE06 with spin–orbit coupling isn't set up here for magnets.", "Spin–orbit coupling, which is left out, splits a partly filled f shell, and may change this gap markedly.", "Coordinates of k are in the reciprocal axes of the conventional cell.", "The remaining notes are on the crystal's structure and ground state.", "Nearly all the compounds of Am from which the hull is built are copies of like elements' compounds, so a missing competing phase is likelier than usual.", "A partly filled 5f shell has several states in r²SCAN, and a calculation can end in one that is up to 0.1 eV per atom above the lowest, with another gap and another ranking of the magnetic orders. In our tests against measurement, r²SCAN bound trivalent americium too weakly, by about 0.8 eV for each Am atom, and tetravalent by 0.4. So it can make americium divalent where it really isn't.", "r²SCAN can give a metal moments that are too large, or that the real one lacks, and can choose the wrong order."], "caution": "The crystal's structure or ground state is in some doubt; see the notes after the results.", "structure": {"cell": {"a": 6.169, "b": 10.687, "c": 6.554, "beta": 108.13}, "sites": [["K", "4g", 0, 0.1674, 0], ["Am", "2c", 0, 0, 0.5], ["Am", "4h", 0, 0.3348, 0.5], ["O", "4i", 0.2657, 0, 0.3269], ["O", "8j", 0.2194, 0.1712, 0.6737]], "relaxed_in": "r²SCAN", "starting_structure": "a guess, made by putting other elements into another crystal's structure, with its cell estimated from like compounds, by learned potentials and a fit to DFT's volumes"}, "values": {"band_gap_eV": 0.12, "gap_type": "indirect", "valence_top_at": "Γ", "conduction_bottom_at": "zone-boundary point k = (0, 1, 0)", "least_direct_gap_eV": 0.52, "least_direct_gap_at": "zone-boundary point k = (0, 1, 0)", "band_gap_with_spin_orbit_eV": null}, "ground_state": {"method": "r²SCAN", "program": "our DFT code", "energy_above_hull_meV_per_atom": 28, "band_gap_eV": 0.0, "band_gap_with_spin_orbit_eV": 0.0, "magnetic_order": "ferromagnetic", "kind_of_order_is_decided_in_this_method": false}, "notes_on_the_results": {"notes": ["Both edges belong to the majority spin.", "The remaining notes are on the crystal's structure and ground state.", "The ground state's moments on americium are the spins alone, without the orbital moments that spin–orbit coupling brings. The real moments on americium, and their order, may be quite different, or they may vanish.", "The magnetic order is undecided, since the lowest states are too close to rank with confidence.", "r²SCAN puts the filled 5f levels of americium too high and the empty ones too low, which can close a gap, and then makes its magnetic order unreliable. Such salts are usually insulators, so the real crystal may well have a gap.", "Spin–orbit coupling takes the ground state's density of states at the Fermi level from 0.36 to 0.27 per eV per atom."]}, "run_times": {"this_property": ["Our DFT code, HSE06 single point with band energies, 3 runs (11 atoms, 80 k-points, spin-polarised): from 5.6 min (bands at 5 k-points) to 13 min (bands at 10 k-points) on 16 vCPUs, summing to 31 min.", "Our DFT code, PBEsol+U single point, 2 runs (11 atoms, 18 k-points, spin-polarised): 5 to 6 s each on 4 vCPUs (AMD EPYC).", "Our DFT code, PBEsol+U search for the lowest filling of the orbitals (11 atoms, 18 k-points, spin-polarised, light settings): 7 s on 4 vCPUs (AMD EPYC).", "Together these used 8.2 vCPU-hours."]}}